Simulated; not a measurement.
{"formula": "InCmCl6", "space_group": "C2", "property": "relaxed structure and formation energy", "method": {"name": "r²SCAN+rVV10", "program": "dft", "known_error": "On compounds of Pa to Cm in our tests, with or without rVV10, it missed over 50 measured formation enthalpies by 0.07 to 0.08 eV per atom and 147 volumes by 2.2% on average."}, "notes": ["DFT took every step of the relaxation. No distortion of lower symmetry was looked for, except any that an order of spins or orbitals brings, so the crystal may be unstable against one.", "The values with spin–orbit coupling rest on a further run, with no atom moved and the spins started along c. All the others leave it out. With Pa to Cm we haven't tested the coupling's effect on the formation energy against measurement, and it can differ much between functionals and between programs.", "The hull is built from a list of measured and predicted phases of these elements, in the same method. Most of those were relaxed by a learned potential and then loosely by DFT, which in a few left the potential's cell as it was.", "In our tests the cohesive energies of Th to Cm missed by up to 1 eV per atom.", "The density takes Cm's mass number as 247.", "A label such as Cl1 counts that element's sites, in the structure's order.", "Through its 6 Cl, In shares edges with 3 Cm. Through its 6 Cl, Cm shares edges with 3 In.", "The formation energy is relative to fcc In, antiferromagnetic distorted double hcp Cm and Cl₂ molecules.", "Our list of phases has no other structure of this formula, so none was compared.", "Nearly all the compounds of Cm from which the hull is built are copies of like elements' compounds, so a missing competing phase is likelier than usual.", "Curium has no stable isotope, so this crystal is radioactive.", "The gap of a halide in r²SCAN+rVV10 is typically 25 to 35% too narrow, by our tests.", "With spin–orbit coupling a gap in r²SCAN+rVV10 is usually too narrow, so it needn't be nearer the real one than the gap without.", "r²SCAN+rVV10 can choose the wrong magnetic order, or give one to a crystal that really has none."], "caution": "Some of these results are doubtful; see the notes after them.", "values": {"formation_energy_eV_per_atom": -1.978, "energy_above_hull_meV_per_atom": 68, "cohesive_energy_eV_per_atom": 3.81, "band_gap_eV": 3.66, "gap_is_direct": true, "least_direct_gap_eV": 3.66, "density_g_per_cm3": 4.14, "volume_Å3_per_atom": 28.8, "magnetic_order": "ferromagnetic", "kind_of_order_is_decided_in_this_method": false, "net_moment_μB_per_formula_unit": 7.0, "formation_energy_with_spin_orbit_eV_per_atom": -1.967, "band_gap_with_spin_orbit_eV": 3.36, "dimensions_of_bonding": 2, "is_polar": true, "nearest_neighbours_Å": {"In–Cl": 2.52, "Cm–Cl": 2.71}, "neighbours": {"In": "6 Cl (2 at 2.52 and 4 at 2.54 Å) [InCl₆ octahedron]", "Cm": "6 Cl (2 at 2.71, 2 at 2.72 and 2 at 2.73 Å) [CmCl₆ octahedron, angles 81 to 95°]", "Cl1": "1 In at 2.54 Å and 1 Cm at 2.71 Å", "Cl2": "1 In at 2.52 Å and 1 Cm at 2.72 Å", "Cl3": "1 In at 2.54 Å and 1 Cm at 2.73 Å"}, "shortest_distances_of_other_pairs_Å": {"In–Cm": 3.86}, "lowest_mixture_of_other_formulas": [{"formula": "CmCl3", "space_group": "P6_3/m", "share_of_atoms": 0.5, "formation_energy_eV_per_atom": -2.631}, {"formula": "InCl3", "space_group": "C2/m", "share_of_atoms": 0.5, "formation_energy_eV_per_atom": -1.461, "structure_is_by_analogy": true}], "energy_above_that_mixture_meV_per_atom": 68}, "structure": {"cell": {"a": 6.726, "b": 11.645, "c": 6.295, "beta": 110.82}, "sites": [["In", "2a", 0, 0, 0], ["Cm", "2a", 0, 0.3317, 0], ["Cl", "4c", 0.228, 0.1555, 0.2536], ["Cl", "4c", 0.2288, 0.9968, 0.7577], ["Cl", "4c", 0.2419, 0.847, 0.2486]], "relaxed_in": "r²SCAN+rVV10", "before_relaxation": {"source": "a guess, made by putting other elements into another crystal's structure, with its cell estimated from like compounds, by learned potentials and a fit to DFT's volumes", "space_group": "C2", "cell": {"a": 6.907, "b": 11.932, "c": 6.759, "beta": 109.89}, "sites": [["In", "2a", 0, 0, 0], ["Cm", "2a", 0, 0.3329, 0], ["Cl", "4c", 0.2193, 0.158, 0.2341], ["Cl", "4c", 0.2285, 0.9905, 0.7657], ["Cl", "4c", 0.2464, 0.8511, 0.2361]]}}, "notes_on_the_results": {"notes": ["Another state ties with parallel spins, which are shown by convention.", "The lowest orders that were compared lie within 1 meV per magnetic atom of each other, so in this method the crystal would order only below about 10 K, if at all, unless other pairs of spins couple more strongly.", "The strongest bonds, judged by their lengths, form layers, and the shortest contact between those is Cl–Cl at 3.59 Å.", "The relaxed crystal is itself among the listed phases, one built by analogy with a form of GdInCl₆.", "The magnetic order is undecided, since the lowest states are too close to rank with confidence.", "The gap depends on the order: in r²SCAN+rVV10 and on the same k-points, another state, with opposed spins and no net moment, has a gap that is 0.08 eV wider.", "The band gap is direct, at Γ. Both edges of the gap belong to the majority spin."]}, "run_times": {"relaxation_and_ground_state": ["r²SCAN+rVV10 single point, 10 runs (spin-polarised): from 32 s (8 atoms, 36 k-points, light settings) to 1.7 min (8 atoms, 36 k-points) on 4 vCPUs (Intel Xeon), summing to 9.4 min.", "r²SCAN+rVV10 single point, 6 runs (spin-polarised, light settings): from 12 s (16 atoms, 18 k-points) to 42 s (16 atoms, 40 k-points) on 16 vCPUs, summing to 2.5 min.", "r²SCAN+rVV10 relaxation, 5 runs (spin-polarised): from 25 s (8 atoms, 36 k-points, 2 steps) to 2.2 min (8 atoms, 36 k-points, 12 steps) on 16 vCPUs (Intel Xeon), summing to 6.8 min.", "r²SCAN+rVV10 single point with band energies, 2 runs (8 atoms, 192 k-points, spin-polarised): 37 s (bands at 5 k-points) and 66 s (bands at 97 k-points) on 16 vCPUs (Intel Xeon).", "r²SCAN+rVV10 single point with band energies (8 atoms, 30 k-points, bands at 12 k-points, spin-polarised): 74 s on 4 vCPUs (Intel Xeon).", "r²SCAN+rVV10+SOC single point with band energies, 2 runs (8 atoms, 30 k-points): 64 s (bands at 12 k-points) and 2.0 min (with a search for the band edges over many further k-points) on 16 vCPUs.", "Together these used 4.5 vCPU-hours."]}}